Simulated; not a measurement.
{"formula": "Zr3Pt4Si4", "space_group": "Immm", "property": "relaxed structure and formation energy", "method": {"name": "r²SCAN", "program": "our DFT code", "known_error": "On alloys and other crystals with few anions or none in our tests, it missed measured formation enthalpies by 0.05 eV per atom and volumes by 1.5% on average. Its competing phases and elements may have used any of our builds. Put on one zero, their energies agreed within 0.13 meV per atom in nine of ten, but about one magnetic run in fifty ended in another state."}, "notes": ["A learned potential took the relaxation's first steps, and DFT finished it. No distortion of lower symmetry was looked for, except any that an order of spins or orbitals brings, so the crystal may be unstable against one.", "The values with spin–orbit coupling rest on a further run, with no atom moved. All the others leave it out. In our tests on six compounds, our DFT code and VASP differed by 0.01 eV per atom on average in the coupling's effect on the formation energy.", "The hull is built from a list of measured and predicted phases of these elements, in the same method. Most of those were relaxed by a learned potential and then loosely by DFT, which in a few left the potential's cell as it was.", "In our tests the cohesive energies of 22 transition metals missed by 0.4 eV per atom on average, and a compound carries its elements' errors in proportion.", "The states at the Fermi level are averaged over about 0.1 eV.", "A label such as Zr1 counts that element's sites, in the structure's order.", "The formation energy is relative to ω-Zr (lower in r²SCAN than its usual form), fcc Pt and diamond Si.", "Our list of phases has no other structure of this formula, so none was compared."], "structure": {"cell": {"a": 4.026, "b": 6.802, "c": 13.052}, "sites": [["Zr", "2a", 0, 0, 0], ["Zr", "4j", 0.5, 0, 0.3796], ["Pt", "8l", 0, 0.2942, 0.3273], ["Si", "4h", 0, 0.1852, 0.5], ["Si", "4i", 0, 0, 0.2134]], "relaxed_in": "r²SCAN", "before_relaxation": {"source": "a calculated one from the Alexandria database", "space_group": "Immm", "cell": {"a": 4.047, "b": 6.829, "c": 13.13}, "sites": [["Zr", "2a", 0, 0, 0], ["Zr", "4j", 0.5, 0, 0.3806], ["Pt", "8l", 0, 0.2948, 0.3277], ["Si", "4h", 0, 0.1852, 0.5], ["Si", "4i", 0, 0, 0.2141]]}}, "values": {"formation_energy_eV_per_atom": -1.097, "energy_above_hull_meV_per_atom": 40, "cohesive_energy_eV_per_atom": 6.41, "band_gap_eV": 0.0, "states_at_fermi_level_per_eV_per_atom": 0.19, "unenhanced_sommerfeld_coefficient_mJ_per_K2_per_mol_of_atoms": 0.44, "density_g_per_cm3": 10.84, "volume_Å3_per_atom": 16.25, "magnetic_order": "none", "formation_energy_with_spin_orbit_eV_per_atom": -1.084, "band_gap_with_spin_orbit_eV": 0.0, "states_at_fermi_level_with_spin_orbit_per_eV_per_atom": 0.18, "dimensions_of_bonding": 3, "is_polar": false, "nearest_neighbours_Å": {"Pt–Si": 2.37, "Zr–Si": 2.79}, "neighbours": {"Zr1": "6 Si (2 at 2.79 and 4 at 2.94 Å), 8 Pt at 3.33 Å and 4 Zr at 3.75 Å", "Zr2": "6 Si (4 at 2.85 and 2 at 2.96 Å), 6 Pt (4 at 2.92 and 2 at 3.04 Å) and 3 Zr (1 at 3.14 and 2 at 3.75 Å) [2 more Si at 3.61 Å]", "Pt": "4 Si (1 at 2.37, 1 at 2.49 and 2 at 2.51 Å), 3 Pt (1 at 2.80 and 2 at 2.91 Å) and 5 Zr (2 at 2.92, 1 at 3.04 and 2 at 3.33 Å)", "Si1": "2 Pt at 2.37 Å, 1 Si at 2.52 Å and 6 Zr (4 at 2.85 and 2 at 2.94 Å)", "Si2": "6 Pt (2 at 2.49 and 4 at 2.51 Å) and 3 Zr (1 at 2.79 and 2 at 2.96 Å)"}, "lowest_mixture_of_other_formulas": [{"formula": "ZrPtSi", "space_group": "Pnma", "share_of_atoms": 0.818, "formation_energy_eV_per_atom": -1.236, "structure_is_from": "the Materials Project"}, {"formula": "PtSi", "space_group": "Pnma", "share_of_atoms": 0.182, "formation_energy_eV_per_atom": -0.69, "structure_is_from": "the Materials Project"}], "energy_above_that_mixture_meV_per_atom": 40}, "notes_on_the_results": {"notes": ["No lower state came from starting with parallel or opposed spins.", "It has no gap, as the valence and conduction bands overlap, by at least 0.31 eV.", "With spin–orbit coupling it has no gap, as the valence and conduction bands overlap by at least 0.23 eV. Without it there is none, as they overlap by at least 0.31 eV. The two overlaps come from different k-points, so a change in them needn't all be the coupling's."]}, "run_times": {"relaxation_and_ground_state": ["The learned potential PET-MAD, first guess at the structure, which DFT may not use (11 atoms): 10 s on 4 vCPUs (AMD EPYC).", "Our DFT code, r²SCAN single point, 8 runs (11 atoms): from 7 s (192 k-points, light settings) to 26 s (480 k-points) on 4 vCPUs (AMD EPYC), summing to 2.0 min.", "Our DFT code, r²SCAN single point, 4 runs (22 atoms, spin-polarised, light settings): from 9 s (96 k-points) to 22 s (144 k-points) on 16 vCPUs (AMD EPYC), summing to 61 s.", "Our DFT code, r²SCAN relaxation (11 atoms, 243 k-points, 6 steps): 9 s on 16 vCPUs (AMD EPYC).", "Our DFT code, r²SCAN single point with band energies, 2 runs (11 atoms, 240 k-points): 9 s (bands at 210 k-points) and 21 s (bands at 767 k-points) on 16 vCPUs (AMD EPYC).", "Our DFT code, r²SCAN single point with band energies, 2 runs (11 atoms, 240 k-points): 11 s (bands at 19 k-points) and 22 s (bands at 26 k-points) on 4 vCPUs (AMD EPYC).", "Our DFT code, r²SCAN single point with density of states (11 atoms, 135 k-points, 1,080-point k-mesh for the density of states): 8 s on 16 vCPUs (AMD EPYC).", "Our DFT code, r²SCAN+SOC single point with density of states (11 atoms, 135 k-points, 1,080-point k-mesh for the density of states): 31 s on 16 vCPUs (AMD EPYC).", "Our DFT code, r²SCAN+SOC single point with band energies (11 atoms, 135 k-points, bands at 12 k-points): 12 s on 16 vCPUs (AMD EPYC).", "Together these used 51 vCPU-minutes."]}}